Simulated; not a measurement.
{"formula": "CaLaPt", "space_group": "Amm2", "property": "electric field gradients and quadrupole couplings", "method": {"name": "r²SCAN", "program": "dft", "known_error": "These runs use's own PAW data, which differ from the ground state's."}, "notes": ["The gradients are for atoms at rest. Vzz is the tensor's principal value of largest size. A coupling is the size of eQVzz/h, for the isotope's tabulated quadrupole moment Q (Stone, IAEA, INDC(NDS)-0833, 2021).", "Spin–orbit coupling is left out, which can move the gradients at and beside Pt. In our tests it moved some heavy elements' by next to nothing, and Bi's in Bi₂Se₃ by over half.", "We haven't compared a gradient at Pt with measurement, so the known error doesn't cover it."], "caution": "Some of these results are doubtful; see the notes after them.", "structure": {"cell": {"a": 4.415, "b": 3.843, "c": 11.106}, "sites": [["Ca", "2a", 0, 0, 0], ["La", "2b", 0.5, 0, 0.2587], ["Pt", "2a", 0, 0, 0.727]], "relaxed_in": "r²SCAN", "starting_structure": "a calculated one from the Alexandria database"}, "values": {"sites": {"Ca": {"Vzz_1e21_V_per_m2": -4.08, "asymmetry": 0.52, "isotope": "43Ca", "quadrupole_coupling_size_MHz": 4.03, "highest_NQR_line_MHz": 0.839}, "La": {"Vzz_1e21_V_per_m2": 10.8, "asymmetry": 0.83, "isotope": "139La", "quadrupole_coupling_size_MHz": 53.8, "highest_NQR_line_MHz": 10.7}, "Pt": {"Vzz_1e21_V_per_m2": -33.7, "asymmetry": 0.32, "Vzz_axis": "along c (towards a neighbouring Ca)"}}}, "ground_state": {"method": "r²SCAN", "program": "dft", "energy_above_hull_meV_per_atom": 71, "magnetic_order": "none"}, "notes_on_the_results": {"notes": ["By Löwdin's projections in the DFT code, Pt's d orbitals hold 9.03 electrons, and dxy + dx²−y² − (dxz + dyz)/2 − dz² is −0.07, with z along the axis of Vzz. These counts move charge from anions to cations, so they compare only between sites with like neighbours, and to about 0.03 electron. A positive imbalance makes Vzz more positive, but uneven p orbitals, which aren't counted, often outweigh it.", "The gradient at Pt is what is left of large parts that cancel.", "At Ca and La, a coarser mesh of k-points may change the gradient by up to a quarter, or by 0.04 × 10²¹ V/m² where it is small.", "Where the asymmetry is near 1, Vzz's sign and axis say little.", "The remaining notes are on the crystal's structure and ground state.", "Another structure of this formula, one from Alexandria in space group P4/mmm, lies 63 meV per atom below the crystal."]}, "run_times": {"this_property": ["r²SCAN single point with electric field gradients (3 atoms, 10,584 k-points): 3.5 min on 4 vCPUs (Intel Xeon).", "r²SCAN single point with electric field gradients on a coarser k-mesh as a check (3 atoms, 4,200 k-points): 87 s on 4 vCPUs (Intel Xeon).", "r²SCAN single point (3 atoms, 2,160 k-points): 65 s on 4 vCPUs (Intel Xeon).", "Together these used 24 vCPU-minutes."]}}